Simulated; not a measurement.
{"property": "segregation of a dopant, solute or vacancy to a planar fault", "host": "Ag", "host_structure": "fcc", "fault": "intrinsic stacking fault on (1 1 1)", "guest": "Te on a site of Ag", "series": ["Guests on sites of Ag at the intrinsic stacking fault on (1 1 1) in fcc Ag"], "definition": "A segregation energy is that of the cell with the guest at a site, less that with it at the reference, 13.1 Å from the fault's middle. A negative one means that the fault binds the guest.", "method": "r²SCAN in VASP 6.6.1, with plane waves and PAW, in a fixed periodic cell of 132 sites, in which the faults lie 26 Å apart and the guest 10.1 Å from its images. The learned potential PET-MAD, which knows no charge, relaxed 15 starts, with the guest or its neighbours pushed off each site. r²SCAN relaxed every atom, from each ideal site, with no shake to break a start's symmetry. It took the PAW files Ag and Te_GW, and our own optimiser moved the atoms. Any Bader charges are critic2's, on VASP's grid, and any moments are within the PAW spheres. The plane waves had a cutoff of 350 eV, with Gaussian smearing of 0.2 eV, and energies are taken to zero width. It was relaxed on 4×4×1 k-points, and its energy is on 6×6×2. Each final structure was run with and without spin, on the coarser mesh, and the lower state kept. PBEsol and RPBE repeated the main sites as single points on r²SCAN's structures, at 350 and 350 eV. The structures were scaled by 0.987 for PBEsol and 1.026 for RPBE, which brings the pure host to that functional's own volume. There is no spin–orbit coupling, and no vibration or temperature. Neighbours are listed out to 3.54 Å, or to 1.22 times the nearest one's distance if that is more. The clean fault's and the perfect crystal's values are from smaller cells, with their own meshes and cutoffs.", "known_errors": "No segregation energy has been checked directly. The changes that they imply in an intrinsic fault's energy missed their check against four measured alloys of Cu and Ag, with 5 to 10% of solute: all fell, as measured, but the median error was 75% (8 mJ/m²), and the three of Cu fell too far. Wider or longer cells, or denser k-meshes, moved the energies of ten substitutional solutes in nonmagnetic elemental metals by 0.005 eV (5%) on average, and at most by 0.02. Larger cells weren't tried in compounds. A search with three times the starts and no symmetry changed one of 13 cases drawn at random, none of them an interstitial, by over 0.01 eV. That was Ni in TiN, by 0.06, which can leave its site in several directions. A metal's expansion is an estimate, corrected by the finer mesh's stress and a guessed stiffness, and can differ by 0.05 Å from its relaxed structure's. Any checks and tests that are quoted were made in another program, our DFT code, on like cells. On six nonmagnetic solutes in metals, the two programs' segregation energies differed on average by 0.005 eV (6%) in r²SCAN, and 0.006 (9%) in PBEsol and RPBE.", "segregation_energy_on_the_site_nearest_the_fault's_middle_eV": {"r2SCAN": -0.066, "PBEsol": -0.096, "RPBE": -0.04}, "agreement": "The methods agree on the sign. They span 0.056, or 83% of their mean size.", "sites": [{"height_ang": -1.19, "segregation_energy_eV": {"r2SCAN": -0.066, "PBEsol": -0.096, "RPBE": -0.04}, "r2SCAN": {"without_the_guest": {"stacking": "hexagonal", "neighbours_ang": "9 Ag at 2.905, 3 Ag at 2.912"}, "neighbours_ang": "6 Ag at 2.974, 3 Ag at 2.988, 3 Ag at 2.993", "move_off_the_site_ang": 0.01, "bader_charge_e": -0.2, "segregation_on_the_coarser_mesh_eV": -0.046}}, {"height_ang": -3.57, "segregation_energy_eV": {"r2SCAN": -0.034, "PBEsol": -0.05, "RPBE": -0.019}, "r2SCAN": {"without_the_guest": {"stacking": "cubic", "neighbours_ang": "12 Ag at 2.905"}, "neighbours_ang": "6 Ag at 2.971, 6 Ag at 2.990", "move_off_the_site_ang": 0.01, "bader_charge_e": -0.2, "segregation_on_the_coarser_mesh_eV": -0.019}}, {"height_ang": -5.94, "segregation_energy_eV": {"r2SCAN": -0.009}, "r2SCAN": {"without_the_guest": {"stacking": "cubic", "neighbours_ang": "12 Ag at 2.904"}, "neighbours_ang": "6 Ag at 2.972, 6 Ag at 2.989", "move_off_the_site_ang": 0.0, "bader_charge_e": -0.2, "segregation_on_the_coarser_mesh_eV": -0.008}}, {"height_ang": -10.68, "segregation_energy_eV": {"r2SCAN": -0.002}, "r2SCAN": {"without_the_guest": {"stacking": "cubic", "neighbours_ang": "12 Ag at 2.904"}, "neighbours_ang": "6 Ag at 2.971, 6 Ag at 2.989", "move_off_the_site_ang": 0.0, "bader_charge_e": -0.2, "segregation_on_the_coarser_mesh_eV": -0.001}}, {"height_ang": -13.05, "role": "the reference", "stands_at_eV": 0.0, "r2SCAN": {"without_the_guest": {"stacking": "cubic", "neighbours_ang": "12 Ag at 2.904"}, "neighbours_ang": "6 Ag at 2.972, 6 Ag at 2.989", "move_off_the_site_ang": 0.0, "bader_charge_e": -0.2}}], "change_in_the_fault's_energy_for_each_percent_of_those_sites_mJ_per_m2": {"about": "It's an estimate for dilute guests spread at random, with no segregation. One part sums the energies on the 6 atomic planes of Ag nearest the fault, and is uncertain by about 0.7, from the reference alone. The other is from the clean fault's energies in our DFT code under biaxial strains of ±2%, as each per cent changes the lattice by +0.234%, taken as alike along all axes.", "r2SCAN": -4.2, "its_parts": {"from_the_sites": -4.8, "from_the_lattice": 0.6}}, "relaxation_volume_at_the_reference_from_the_cell's_pressure_r2SCAN_ang3": 12.2, "clean_fault_r2SCAN": {"energy_mJ_per_m2": 19.3, "expansion_along_the_normal_ang": 0.02, "volume_for_each_site_ang3": 17.33}, "perfect_crystal_r2SCAN": {"space_group": "Fm-3m (225)", "unstrained_cell_to_which_the_indices_refer": {"a_ang": 4.106, "b_ang": 4.106, "c_ang": 4.106, "alpha": 90.0, "beta": 90.0, "gamma": 90.0}, "bulk_modulus_at_fixed_shape_and_sites_GPa": 103}, "structures_r2SCAN": {"about": "The atoms are those nearest the guest, in Å from it, with z along the fault's normal.", "cell_ang": [[8.711, -5.029, 0.0], [0.0, 10.058, 0.0], [0.0, 0.0, 26.105]], "at_a_height_of_-1.19_ang": ["Te 0.000 0.000 0.000", "Ag 1.493 2.572 -0.005", "Ag 2.974 0.008 -0.005", "Ag -1.480 -2.579 -0.005", "Ag 1.480 -2.579 -0.005", "Ag -2.974 0.008 -0.005", "Ag -1.493 2.572 -0.005", "Ag 1.487 0.859 2.446", "Ag 0.000 -1.717 2.446", "Ag -1.487 0.859 2.446", "Ag 1.487 0.858 -2.452", "Ag 0.000 -1.716 -2.452", "Ag -1.487 0.858 -2.452", "Ag -2.912 -1.681 2.394", "Ag 2.912 -1.681 2.394", "Ag 0.000 3.362 2.394", "Ag -2.912 -1.681 -2.402", "Ag 2.912 -1.681 -2.402", "Ag 0.000 3.362 -2.402", "Ag 0.000 0.000 4.775", "Ag -4.349 -2.511 -0.006", "Ag 0.000 5.022 -0.006", "Ag 4.349 -2.511 -0.006", "Ag 1.454 -4.198 2.393", "Ag -2.908 3.358 2.393", "Ag 1.454 -4.196 -2.401", "Ag -2.907 3.357 -2.401", "Ag -1.455 -0.840 -4.781", "Ag 0.000 1.680 -4.781", "Ag 1.455 -0.840 -4.781"], "at_the_reference": ["Te 0.000 0.000 0.000", "Ag 1.486 2.573 0.000", "Ag 2.972 0.000 0.000", "Ag -1.486 -2.573 0.000", "Ag 1.486 -2.573 0.000", "Ag -2.972 0.000 0.000", "Ag -1.486 2.573 0.000", "Ag 1.488 0.859 -2.446", "Ag -1.488 -0.859 2.446", "Ag 1.488 -0.859 2.446", "Ag 0.000 -1.718 -2.446", "Ag 0.000 1.718 2.446", "Ag -1.488 0.859 -2.446", "Ag 2.914 1.683 2.397", "Ag -2.914 -1.683 -2.397", "Ag 0.000 -3.365 2.397", "Ag 2.914 -1.683 -2.397", "Ag -2.914 1.683 2.397", "Ag 0.000 3.365 -2.397", "Ag 0.000 5.029 0.000", "Ag -4.355 2.515 0.000", "Ag 2.905 -3.357 2.390", "Ag 1.455 -4.195 -2.390", "Ag -1.455 4.195 2.390", "Ag -2.905 3.357 -2.390", "Ag 1.454 0.840 4.774", "Ag -1.454 -0.840 -4.774", "Ag 0.000 -1.679 4.774", "Ag 1.454 -0.840 -4.774", "Ag -1.454 0.840 4.774"]}, "run_times": ["r²SCAN relaxation of the perfect crystal, in VASP (1 atoms): 360 s on 16 vCPUs (AMD EPYC).", "r²SCAN relaxation of a fault, with single points of it and of the perfect crystal, in VASP (11 atoms): 1,872 s on 32 vCPUs (AMD EPYC).", "a search of a guest's sites and forms on the learned potential PET-MAD (132 atoms): 61 s on 16 vCPUs (AMD EPYC).", "r²SCAN runs of the wide cell without a guest, in VASP, 2 runs (132 atoms): 3,223 to 11,358 s each on 32 vCPUs (AMD EPYC, Intel Xeon).", "r²SCAN relaxation and single point of a guest at one site, in VASP, 5 runs (132 atoms): 3,544 to 6,273 s each on 32 vCPUs (AMD EPYC, Intel Xeon).", "PBEsol search for the perfect crystal's volume, in VASP (1 atoms): 79 s on 16 vCPUs (AMD EPYC).", "PBEsol single points on r²SCAN's structures, in VASP, 3 runs (132 atoms): 2,445 to 3,048 s each on 32 vCPUs (AMD EPYC).", "RPBE search for the perfect crystal's volume, in VASP (1 atoms): 108 s on 16 vCPUs (AMD EPYC).", "RPBE single points on r²SCAN's structures, in VASP, 3 runs (132 atoms): 2,733 to 4,097 s each on 32 vCPUs (AMD EPYC, Intel Xeon)."]}